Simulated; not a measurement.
{"step": "Al(CH3)3Cl* + RhCl2* → Al(CH3)2Cl* + Rh(CH3)Cl2*", "face": "Rh(111)", "about": "Part of a network of reactions for the thermal atomic layer deposition of Rh on itself. The slab was cut from the crystal at rev-vdW-DF2's lattice (a = 3.811 Å), and is 6.6 Å thick, with its lowest 50% of atoms held. In rev-vdW-DF2's tests of this slab with Cl, CO and an adatom, a finer k-mesh than the energies' moved an energy of adsorption by up to 0.01 eV (0.6%), a wider cell (where the site was the same) by 0.04 eV (2.1%), and more held layers by 0.06 eV (3.0%), where the percentages are of those energies' mean size. The clean slab has no moment in rev-vdW-DF2, but r²SCAN+rVV10 has a magnetic state that is 3 meV an atom lower, which isn't used.", "method": "Plane-wave PAW DFT in our DFT code. rev-vdW-DF2 made the structures and vibrations, from starts that learned potentials proposed, and r²SCAN+rVV10, optB88-vdW and RPBE are single points on those structures. optB88-vdW is close kin to rev-vdW-DF2, so their agreement shows little, and RPBE has no dispersion, so it binds large fragments too weakly. A star marks what is adsorbed. Each fragment is alone in its cell on a clean face, where a film that grows is crowded and rough. Energies are electronic, with no zero-point energy unless they say so. The slab is Rh64, with its lowest 32 atoms held, in a cell of 1.01 nm² by 25 Å, with a dipole correction. Its k-mesh is 2×2 shifted for structures and 3×3 shifted for energies, which are extrapolated from a Gaussian smearing of 0.2 eV. Each energy had a search for lower electronic states. rev-vdW-DF2's also tested for a magnet, and the other methods have spin only where it found one. Wavenumbers are with the slab held still, so by the reduced mass the stretch of a bond to one of its atoms is too low, by up to about half where that atom is much the lighter. Reactants and products are each at their lowest found, and apart, from runs that aren't among those timed here. For a metal complex that any cycle doses, a whole silane, H2, O2, O3 and N2O, that is only among the forms in which it lands from the gas. Atoms count as bonded within 1.22 times the sum of their covalent radii plus 0.1 Å, and hollows of different stacking aren't told apart.", "search": "The learned potential PET-MAD began 18 scans and 40 guesses with the bonds half made, and refined the lowest. Another learned potential climbed from 32 copies of the lowest tops. DFT tried 2 of the lowest paths, and a lower one may exist. Moves between sites and conformers are taken to be faster than the step. One calculator jumped between all these structures, which is the likely cause of any warning on its trajectory's energy.", "known_errors": ["Against 15 barriers of small molecules on Ru, Rh, Ir and NiAl, derived from measurements (three are those of functionals that match molecular beams, one of them RPBE), the mean absolute error was 0.41 eV (46% of the mean size) in rev-vdW-DF2, 0.50 (55%) in r²SCAN+rVV10, 0.35 (39%) in optB88-vdW and 0.16 (18%) in RPBE. On average rev-vdW-DF2 put the 7 from the gas 0.56 eV (77%) too low, the 5 splittings on the surface 0.29 eV (31%) too low and the 3 recombinations 0.28 eV (22%) too high. In rev-vdW-DF2, 29 differences between them of over 0.2 eV (0.87 on average) were 58% off, and 86% had the right sign. So rev-vdW-DF2 missed our pass mark (0.2 eV and 25%, with differences under 50% off and 85% right in sign). RPBE met it. Trends between faces are barely tested. No measured case had a halogen, a precursor or a large ligand, or was on Mo or a silicide.", "In all 26 whole reactions that were checked against tabulated enthalpies (of metal halides, carbonyls and RuO₄), all four methods put the way from the gaseous precursor to the film too far uphill, by a mean 1.6 to 1.9 eV a molecule (47% to 57% of the mean size). Their spread doesn't show this error, and how it's shared among the steps is unknown.", "A random 162 steps were searched again on PET-MAD alone, about three times as hard and from another seed. In rev-vdW-DF2 its top was over 0.1 eV lower (about 14% of a typical barrier) in 24, and that much higher in 11. Only 10 of the lower ones were converged saddles that lead to the products, and those were at most 0.5 eV lower.", "As a test of the program alone, VASP made r²SCAN+rVV10 single points on the same structures for 1099 steps of smaller fragments without spin. Its barriers differed from our DFT code's by a mean 0.004 eV (0.6% of their mean size), and by at most 0.03."], "outcome": "On the lowest proposed path DFT couldn't converge this step's saddle, so the barrier is only an estimate, which may be too high or too low. The top is no stationary point: DFT relaxed it with its reacting coordinates held where PET-MAD's path was highest, and with springs on any other bond within the adsorbate that was about to part. ", "reaction_energy_eV": {"rev-vdW-DF2": -1.09, "r²SCAN+rVV10": -1.32, "optB88-vdW": -0.92, "RPBE": -0.76, "range": "0.56 eV, 55% of their mean size (0.40 eV without RPBE)", "signs": "agree"}, "in_rev-vdW-DF2": {"apart": {"Al(CH3)3Cl*": "C to 1 Rh; Cl to 1 Rh", "RhCl2*": "Rh to 3 Rh; Cl to 2 Rh; Cl to 1 Rh", "Al(CH3)2Cl*": "Al to 3 Rh; C to 1 Rh (×2)", "Rh(CH3)Cl2*": "Rh to 3 Rh; Cl to 2 Rh (×2)"}, "at_the_top": {"bonds_to_the_slab_Å": {"Cl14–Rh(s)": [2.46], "Rh15–Rh(s)": [2.47, 2.99, 3.01], "Cl16–Rh(s)": [2.39], "Cl17–Rh(s)": [2.48, 2.5]}, "own_bonds_Å": {"Al1–C2": 1.95, "Al1–C10": 1.95, "Al1–Cl14": 2.25, "C6–Rh15": 2.04, "Rh15–Cl16": 2.32, "Rh15–Cl17": 2.33}, "bader_charge_e": -0.49, "bader_charges_e": {"Al1": 2.24, "C2": -0.72, "C6": -0.17, "C10": -0.74, "Cl14": -0.7, "Rh15": 0.39, "Cl16": -0.39, "Cl17": -0.39}, "work_function_eV": {"clean": 5.43, "with_it": 4.65}, "d_band_centre_of_the_bonded_atoms_when_clean_eV": -1.77, "largest_move_of_a_slab_atom_Å": 0.08, "wavenumbers_cm-1": "22i 33 41 49 57 67 82 84 108 113 120 133 141 150 157 159 176 195 205 213 235 250 277 337 513 553 587 635 678 703 705 769 835 1070 1181 1185 1333 1370 1378 1382 1398 1404 2682 2889 2937 2958 2964 3006 3013 3023 3047"}}, "notes": ["Past the top further bonds part, to give Al(CH3)2* + Rh(CH3)Cl3*, so the path doesn't end at the equation's products, and any backward rate follows only from detailed balance."], "doubts": ["Some of these results are doubtful; see the notes after them."], "notes_on_the_results": {"doubts": ["Al(CH3)3Cl* has a pose 1.26 eV lower in rev-vdW-DF2 that counts as broken, though its Al–C distance is only 2.71 Å, so its energy depends on where a bond is taken to end."]}, "run_times": ["a search for a fragment's poses with the learned potential PET-MAD (78 atoms): 872 s on 16 vCPUs (Intel Xeon).", "a search for a step's saddles with the learned potential PET-MAD (81 atoms): 2,393 s on 16 vCPUs (AMD EPYC).", "rev-vdW-DF2 search for a saddle and its ends in our DFT code, with the learned potential PET-MAD choosing the steps (81 atoms): 5,636 s on 16 vCPUs (Intel Xeon).", "rev-vdW-DF2 relaxation of a slab in our DFT code (64 atoms): 27 s on 16 vCPUs (AMD EPYC).", "rev-vdW-DF2 single point on a slab in our DFT code, with a search for lower electronic states, 3 runs (64 to 81 atoms): 18 to 511 s each on 16 vCPUs (AMD EPYC, Intel Xeon).", "r²SCAN+rVV10 single point on a slab in our DFT code, with a search for lower electronic states, 2 runs (64 to 81 atoms): 101 to 227 s each on 16 vCPUs (AMD EPYC).", "optB88-vdW single point on a slab in our DFT code, with a search for lower electronic states, 2 runs (64 to 81 atoms): 40 to 167 s each on 16 vCPUs (AMD EPYC, Intel Xeon).", "RPBE single point on a slab in our DFT code, with a search for lower electronic states, 2 runs (64 to 81 atoms): 29 to 45 s each on 16 vCPUs (AMD EPYC).", "searches for saddles and their ends with a learned potential, and not DFT (81 atoms): 20 s on one shared H100.", "rev-vdW-DF2 force constants of an adsorbate by finite differences in our DFT code, 3 runs (81 atoms): 539 to 1,831 s each on 16 vCPUs (AMD EPYC, Intel Xeon)."]}